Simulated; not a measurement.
{"formula": "C12H10Cl2HgN2O4", "space_group": "P-1", "property": "large polarons", "method": {"name": "r²SCAN+rVV10, by Fröhlich's model and Feynman's solution of it, from the band masses, the Born charges and the vibrations at Γ, with the response to a field in r²SCAN", "program": "dft", "known_error": "In our tests on six simple semiconductors and halides, the electrons' coupling lay within 20% of the value that follows from measurements in five (listed by Devreese, arXiv:cond-mat/0004497) and was half of it in CuCl (whose measured phonon we took from memory), and holes, edges of d or f bands and compounds of Pb, Bi or Po weren't tested."}, "notes": ["Spin–orbit coupling is left out. Where an edge is made of the levels of Hg, other than s levels, it can change that carrier's mass severalfold, and the other values change with the mass.", "Masses are in electron masses, at the polar phonons' energy from each band edge, and α is the Fröhlich coupling. The model leaves out short-range forces, which can trap a carrier whatever its α.", "Here k is in the reciprocal vectors of the cell that is given.", "The remaining notes are on the crystal's structure and ground state.", "The gap in r²SCAN+rVV10 is typically 20 to 30% too narrow, by our tests."], "caution": "Some of these results are doubtful; see the notes after them.", "structure": {"cell": {"a": 3.726, "b": 6.483, "c": 14.311, "alpha": 98.81, "beta": 96.02, "gamma": 96.58}, "sites": [["N", "2i", 0.063, 0.22, 0.1547], ["H", "2i", 0.0647, 0.5219, 0.4089], ["H", "2i", 0.1355, 0.5282, 0.8958], ["H", "2i", 0.1411, 0.3217, 0.7345], ["H", "2i", 0.2606, -0.0189, 0.2154], ["H", "2i", 0.388, 0.1484, 0.536], ["Hg", "1a", 0, 0, 0], ["C", "2i", 0.0641, 0.4381, 0.3373], ["C", "2i", 0.0455, 0.5891, 0.8322], ["C", "2i", 0.0484, 0.475, 0.7417], ["C", "2i", 0.1728, 0.1354, 0.2299], ["C", "2i", 0.1786, 0.2391, 0.3228], ["C", "2i", 0.3113, 0.1338, 0.4012], ["O", "2i", 0.2777, 0.2293, 0.4871], ["O", "2i", 0.4463, 0.9683, 0.386], ["Cl", "2i", 0.4667, 0.7672, 0.0681]], "relaxed_in": "r²SCAN+rVV10", "starting_structure": "a measured one from the Crystallography Open Database"}, "values": {"electron_frohlich_coupling": 7.62, "electron_polaron_binding_meV": null, "electron_polaron_mass_m_e": null, "hole_frohlich_coupling": null, "hole_polaron_binding_meV": null, "hole_polaron_mass_m_e": null, "mean_longitudinal_polar_phonon_meV": 30}, "ground_state": {"method": "r²SCAN+rVV10", "program": "dft", "energy_above_hull_meV_per_atom": 214, "magnetic_order": "none"}, "notes_on_the_results": {"notes": ["ε∞ is 3.10 and ε₀ is 4.90, and 1/ε∞ − 1/ε₀, as a mean over directions, is 0.119. The longitudinal polar modes that screen most lie between 10 and 172 meV. One mean stands for them only roughly.", "Electrons, at the zone-boundary point k = (0, 0.5, 0): the conductivity mass is 5.4, and α uses ⟨√m⟩² = 6.8. Summed over the polar modes, α is 7.62, and with a mean phonon of 30 meV the length √(ħ/2mω) is 4.3 Å. The polaron is bound by 275 meV, and its mass is 250. With the band's anisotropy, the coupling adds to the polaron's mass, to first order, as α = 9.77 would in a round band. By direction and band, the masses run from about 3.2 to 71 or more, so one mass stands for them only roughly. The polaron's binding and mass count as no value, since so strongly coupled a carrier may well trap itself and hop, which a large polaron's model doesn't describe.", "Holes, at Γ: by our interpolation, one of their bands is flat, or curves the other way, in some direction, so no mass is given, and the model isn't applied.", "Each band within 0.12 eV of an edge is calculated out to 0.4 Å⁻¹ from it, and interpolated smoothly between the calculated directions. The conductivity mass is from the carriers' mean squared speed in those bands, by Boltzmann's weights. Their kT is set to two fifths of the phonons' energy, so that a parabolic band's current would be carried at that energy.", "For the coupling and the range of masses, a band is taken as a parabola in each direction, which understates α and the polaron's mass where it flattens further out. Where it doesn't reach the phonons' energy, the parabola is fitted where it comes nearest to that, and is rough. In the coupling, a split-off band counts by its Boltzmann factor at 300 K, or is left out if it's over 0.04 eV away and flat in some direction. A polaron's mass is the conductivity mass times the factor that Feynman's whole solution gives for the ellipsoid that best fits its band.", "The lowest vibration at Γ, at 22 cm⁻¹, is too near zero to tell whether the crystal would distort.", "The remaining notes are on the crystal's structure and ground state.", "Its volume ends 7% smaller than in the measured structure from which it began. The calculation leaves out thermal and zero-point expansion."]}, "run_times": {"this_property": ["r²SCAN+rVV10 finite-difference Γ-point phonons with their ground state (31 atoms, 48 k-points): 6.5 min on 16 vCPUs (AMD EPYC).", "r²SCAN DFPT permittivity and Born charges with their ground state (31 atoms, 48 k-points, further k-points of its own for the field's response): 16 s on 16 vCPUs (AMD EPYC).", "r²SCAN+rVV10 single point with band energies, 2 runs (31 atoms, 30 k-points, bands at 189 k-points): 19 s each on 16 vCPUs (AMD EPYC).", "r²SCAN+rVV10 single point with band energies (31 atoms, 30 k-points, bands at 190 k-points): 29 s on 16 vCPUs (Intel Xeon).", "Together these used 2.1 vCPU-hours."]}}